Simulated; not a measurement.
{"formula": "CH8N10", "space_group": "P-1", "property": "relaxed structure and formation energy", "method": {"name": "r²SCAN+rVV10", "program": "dft", "known_error": "On molecular and organic crystals with hydrogen in our tests, none with a Hubbard U, it put 14 formation energies 0.1 eV per atom below their measured enthalpies, and made volumes 5% too small, on average. Its competing phases and elements may have used any of our builds. Put on one zero, their energies agreed within 0.13 meV per atom in nine of ten, but about one magnetic run in fifty ended in another state."}, "notes": ["The hull is built from a list of measured and predicted phases of these elements, in the same method. Most of those were relaxed by a learned potential and then loosely by DFT, which in a few left the potential's cell as it was.", "The formation energy leaves out zero-point energy, which matters with so much hydrogen, and in our tests those of compounds rich in N–H bonds lay 0.06 to 0.19 eV per atom below their measured enthalpies.", "The cohesive energy is relative to free atoms, and not to free molecules.", "An organic compound can lie far above the hull and still keep, since its bonds change only over high barriers.", "The groups are judged by their atoms' distances, and leave out bonds to metals.", "A label such as H1 counts that element's sites, in the structure's order.", "The formation energy is relative to graphite, H₂ molecules and N₂ molecules.", "Our list of phases has no other structure of this formula, so none was compared.", "In a crystal of molecules, the gap in r²SCAN+rVV10 was typically 35 to 45% narrower than by G₀W₀ in our tests."], "structure": {"cell": {"a": 6.068, "b": 7.525, "c": 8.459, "alpha": 70.12, "beta": 85.81, "gamma": 69.84}, "sites": [["C", "2i", 0.0318, 0.2267, 0.4507], ["H", "2i", 0.0235, 0.7606, 0.7882], ["H", "2i", 0.1651, 0.0911, 0.8158], ["H", "2i", 0.2154, 0.3044, 0.7359], ["H", "2i", 0.224, 0.6311, 0.4277], ["H", "2i", 0.3199, 0.6238, 0.6226], ["H", "2i", 0.3459, 0.9674, 0.2455], ["H", "2i", 0.3625, 0.0891, 0.5625], ["H", "2i", 0.3731, 0.191, 0.1996], ["N", "2i", 0.0887, 0.1647, 0.3176], ["N", "2i", 0.1225, 0.2234, 0.7169], ["N", "2i", 0.1898, 0.6683, 0.5333], ["N", "2i", 0.1955, 0.1809, 0.5684], ["N", "2i", 0.1972, 0.6757, 0.9881], ["N", "2i", 0.274, 0.8132, 0.0036], ["N", "2i", 0.284, 0.5097, 0.1163], ["N", "2i", 0.3288, 0.0807, 0.2909], ["N", "2i", 0.409, 0.7321, 0.142], ["N", "2i", 0.4148, 0.5444, 0.2118]], "relaxed_in": "r²SCAN+rVV10", "before_relaxation": {"source": "a measured one from the Crystallography Open Database", "space_group": "P-1", "cell": {"a": 6.214, "b": 7.704, "c": 8.51, "alpha": 71.56, "beta": 87.9, "gamma": 70.41}, "sites": [["C", "2i", 0.0354, 0.227, 0.4498], ["H", "2i", 0.012, 0.758, 0.775], ["H", "2i", 0.155, 0.099, 0.802], ["H", "2i", 0.204, 0.27, 0.742], ["H", "2i", 0.2133, 0.6433, 0.4412], ["H", "2i", 0.2849, 0.6328, 0.6144], ["H", "2i", 0.3394, 0.9957, 0.2491], ["H", "2i", 0.3407, 0.1066, 0.5609], ["H", "2i", 0.3722, 0.1804, 0.2169], ["N", "2i", 0.0884, 0.1792, 0.312], ["N", "2i", 0.1294, 0.2078, 0.7209], ["N", "2i", 0.1782, 0.6717, 0.5334], ["N", "2i", 0.1966, 0.1682, 0.5723], ["N", "2i", 0.2059, 0.6708, 0.9919], ["N", "2i", 0.2801, 0.8064, 0.0058], ["N", "2i", 0.2902, 0.5147, 0.1208], ["N", "2i", 0.3217, 0.0931, 0.2886], ["N", "2i", 0.412, 0.7336, 0.1451], ["N", "2i", 0.417, 0.5538, 0.2161]]}}, "values": {"formation_energy_eV_per_atom": 0.016, "energy_above_hull_meV_per_atom": 244, "cohesive_energy_eV_per_atom": 3.9, "band_gap_eV": 4.91, "gap_is_direct": true, "least_direct_gap_eV": 4.91, "density_g_per_cm3": 1.56, "volume_Å3_per_atom": 8.96, "magnetic_order": "none", "covalent_groups_of_non_metals_per_formula_unit": {"CH8N5": 1, "N5": 1}, "dimensions_of_bonding": 0, "is_polar": false, "nearest_neighbours_Å": {"H–N": 1.01, "N–N": 1.31, "C–N": 1.33}, "neighbours": {"C": "3 N (2 at 1.33 and 1 at 1.34 Å)", "H1 and H5": "1 N at 1.02 to 1.03 Å, facing 1 N at 1.85 to 1.97 Å (N–H···N 162 to 168°)", "H2, H6, H7 and H8": "1 N at 1.02 Å, facing 1 N at 2.07 to 2.14 Å (N–H···N 139 to 175°)", "H3 and H4": "1 N at 1.01 to 1.02 Å, facing 1 N at 2.25 to 2.46 Å (N–H···N 142 to 162°)", "N1 and N4": "1 H at 1.02 to 1.03 Å, 1 C at 1.33 to 1.34 Å and 1 N at 1.40 to 1.41 Å (C–N–N 118°)", "N2 and N8": "2 H at 1.02 Å (107 to 108° apart) and 1 N at 1.40 to 1.41 Å", "N3": "2 H at 1.01 and 1.02 Å (121° apart) and 1 C at 1.33 Å", "N5, N6, N7, N9 and N10": "2 N at 1.31 to 1.32 Å (108° apart)"}, "lowest_mixture_of_other_formulas": [{"formula": "NH3", "space_group": "P2_13", "share_of_atoms": 0.421, "formation_energy_eV_per_atom": -0.365, "structure_is_from": "the Materials Project"}, {"formula": "N2", "space_group": "P4_2/mnm", "share_of_atoms": 0.316, "formation_energy_eV_per_atom": -0.047, "structure_is_from": "the Materials Project"}, {"formula": "C3H6N6", "space_group": "P2_1/c", "share_of_atoms": 0.263, "formation_energy_eV_per_atom": -0.23}], "energy_above_that_mixture_meV_per_atom": 244}, "measured": ["Measured at 173 K: a = 6.214 Å, b = 7.704 Å, c = 8.510 Å, α = 71.56°, β = 87.90° and γ = 70.41° (Xu et al., Journal of Materials Chemistry A, 2019; COD 7237641). The relaxed volume is 6.2% smaller. In the measured cell, the relaxed fractional coordinates put every atom but H within 0.11 Å of its measured place, and every H within 0.29 Å. A measured place of H is often rough, above all where it was found with X-rays, which hardly see H and put it too near the atom that it is bonded to.", "Measured: volume 9.55 Å³/atom (173 K, diffraction)."], "notes_on_the_results": {"notes": ["DFT reaches this structure both by itself and after a learned potential has taken the relaxation's first steps. No distortion of lower symmetry was looked for, except any that an order of spins or orbitals brings, so the crystal may be unstable against one.", "Its volume ends 6% smaller than in the measured structure from which it began. The calculation leaves out thermal and zero-point expansion.", "The strongest bonds, judged by their lengths, form separate CH₈N₅ and N₅ groups, and the shortest contact between those is H–N at 1.85 Å. Between atoms other than H it is N–N at 2.87 Å.", "The relaxed crystal is itself among the listed phases, and the Materials Project or the COD lists a sample in its space group.", "No moments survive from a start with parallel spins.", "The band gap is direct, at the zone-boundary point k = (0, 0.5, 0.5). The valence bands are as high at a point near k = (0.08, −0.3, 0.33), to within 0.01 eV. Here k is in the reciprocal axes of the conventional cell."]}, "run_times": {"relaxation_and_ground_state": ["The learned potential PET-MAD, first guess at the structure, which DFT may not use (38 atoms): 43 s on 4 vCPUs (AMD EPYC).", "r²SCAN+rVV10 single point, 2 runs (38 atoms, 36 k-points, spin-polarised): 8 s each on 16 vCPUs (AMD EPYC).", "r²SCAN+rVV10 relaxation, 3 runs (38 atoms): from 12 s (24 k-points, 11 steps) to 22 s (36 k-points, 14 steps) on 16 vCPUs (AMD EPYC), summing to 47 s.", "r²SCAN+rVV10 single point with band energies, 2 runs (38 atoms, 36 k-points): 8 s (bands at 46 k-points) and 12 s (bands at 110 k-points) on 16 vCPUs (AMD EPYC).", "Together these used 25 vCPU-minutes."]}}